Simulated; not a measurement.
{"formula": "Co2ZnSi", "space_group": "Fm-3m", "property": "magnetic moments under pressure", "method": {"name": "r²SCAN, from cells of slightly less and more volume with the shape and atoms relaxed, at 0 K", "program": "dft", "known_error": "In our tests of r²SCAN on three strongly magnetic metals, the net moment's fall with pressure was within 12% of the measured one in two of them, but three times too small in YFe₂, and in 29 crystals whose d ln m/d ln V was 1 or more, another meta-GGA found no magnetic order in half, and typically differed by a factor of two in the rest."}, "notes": ["The remaining notes are on the crystal's structure and ground state.", "r²SCAN puts the magnetic metals Cr, Fe and Co too low in energy beside many of their compounds, so one that has been made can seem unstable, most of all where that element is among its competing phases.", "r²SCAN can give a metal moments that are too large, or that the real one lacks, and can choose the wrong order."], "caution": "The crystal's structure or ground state is in some doubt; see the notes after the results.", "values": {"log_moment_slope_with_log_volume": 2.76, "hydrostatic_bulk_modulus_GPa": 211}, "structure": {"cell": {"a": 5.573}, "sites": [["Co", "8c", 0.25, 0.25, 0.25], ["Zn", "4a", 0, 0, 0], ["Si", "4b", 0.5, 0.5, 0.5]], "relaxed_in": "r²SCAN", "starting_structure": "a calculated one from the Alexandria database"}, "ground_state": {"method": "r²SCAN", "program": "dft", "energy_above_hull_meV_per_atom": 31, "magnetic_order": "antiferromagnetic"}, "notes_on_the_results": {"notes": ["With 2% less and more volume (steps of 0.02 in ln V), and the shape and atoms relaxed, in the same magnetic order, the pressure changes by +4.43 and −4.02 GPa, which is a bulk modulus of 211 GPa.", "The integral of the spin density's size, which is 0.37 μB per atom, changes by −5.38% when squeezed and by +5.66% when stretched, so d ln m/d ln V is 2.76.", "The remaining notes are on the crystal's structure and ground state.", "The crystal lies 31 meV per atom above another structure of this formula, one from Alexandria in space group P4/mmm.", "In its magnetic order, a distortion strains the crystal by up to 1.6%, which is averaged out in the structure that is given."]}, "run_times": {"this_property": ["r²SCAN relaxation in a fixed cell, 5 runs (8 atoms, 972 k-points, spin-polarised, 1 step): 6 to 19 s each on 16 vCPUs, summing to 55 s."]}}